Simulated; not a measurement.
{"formula": "CdPa2O6", "space_group": "Immm", "property": "orbital make-up of the electronic states", "method": {"name": "r²SCAN, with Löwdin's projections of the states", "program": "our DFT code", "known_error": "In our tests on 61 crystals, our DFT code and VASP agreed within 0.05 eV on a centre and 1 point on a share nine times in ten, but another choice of orbitals often changes a share by 10 to 60% of itself, and typically moves a centre by 0.1 eV, or by 0.3 for an early metal's d and 0.7 for a metal's p."}, "notes": ["Our DFT code projects the states on free atoms' orbitals, made orthogonal by Löwdin's method, and our own script averages over energy, so counts and shares are approximate.", "A shell's centre is the mean energy of the middle 80% of its filled states, over all its element's atoms, and its marks are the means around their 10% and 90% points. Its count includes its share of the bonds, so a formally empty shell has one too.", "What a shell has below the lowest energy that is counted, as in the 2s bands of N, O and F, is left out, so its count can be short.", "In our tests against measurement (in arXiv:1505.05245 and arXiv:2007.11150), r²SCAN put the d states of Zn and Cd 1.6 to 3.2 eV too high.", "Energies are from the valence-band top, and states are counted down to −12 eV, or −17 for Cd 4d. A shell may have gaps between its marks, so its centre is a mean and needn't be a level. Weight in a distant band can pull a mark far out, and the centre too.", "In reality the 5f states of Pa are much changed by spin–orbit coupling and by correlation, which are left out, so their figures are only a rough guide.", "The shares of the highest filled and the lowest empty state are means over any states that are degenerate with them. Those within 0.3 eV can differ, since a flatter band nearby can outweigh that state.", "The rest of the states lies in shells that aren't named, such as most elements' outer s, or in no orbital, as between the atoms. Most metals' empty p shells aren't projected on, so their neighbours' counts and shares take in part of that weight.", "The d shell of Pa is wide enough to take in part of the neighbours' states, so its weight in the filled states can be too high.", "The remaining notes are on the crystal's structure and ground state.", "Few compounds of Pa have been made, so a missing competing phase is likelier than usual.", "Where empty 5f levels set the gap, that in r²SCAN can be far narrower than a hybrid functional's, and we haven't tested it against measurement."], "structure": {"cell": {"a": 3.841, "b": 5.385, "c": 11.281}, "sites": [["Cd", "2a", 0, 0, 0], ["Pa", "4i", 0, 0, 0.3365], ["O", "4h", 0, 0.233, 0.5], ["O", "8l", 0, 0.2604, 0.1745]], "relaxed_in": "r²SCAN", "starting_structure": "a guess, made by putting other elements into another crystal's structure, and relaxing or resizing it with learned potentials"}, "values": {"filled_shells": {"Cd 4d": {"electrons_per_atom": 10.0, "centre_eV": -6.29, "lower_mark_eV": -6.5, "upper_mark_eV": -4.7}, "Pa 6d": {"electrons_per_atom": 1.5, "centre_eV": -3.44, "lower_mark_eV": -4.9, "upper_mark_eV": -1.6}, "Pa 5f": {"electrons_per_atom": 1.5, "centre_eV": -1.83, "lower_mark_eV": -3.7, "upper_mark_eV": -0.7}, "O 2p": {"electrons_per_atom": 4.7, "centre_eV": -2.18, "lower_mark_eV": -4.3, "upper_mark_eV": -0.6}}, "shares_within_0.3_eV_of_the_valence_band_top_percent": {"O 2p": 87, "Pa 5f": 6, "Cd 4d": 3, "Pa 6d": 1, "the rest": 3}, "shares_within_0.3_eV_of_the_conduction_band_bottom_percent": {"Pa 5f": 94, "O 2p": 2, "Pa 6d": 2, "the rest": 1}, "shares_of_the_highest_filled_state_percent": {"O 2p": 90, "Pa 5f": 4, "Cd 4d": 3, "the rest": 3}, "shares_of_the_lowest_empty_state_percent": {"Pa 5f": 93, "Pa 6d": 3, "O 2p": 1, "the rest": 2}}, "ground_state": {"method": "r²SCAN", "program": "our DFT code", "energy_above_hull_meV_per_atom": 0, "magnetic_order": "none"}, "run_times": {"this_property": ["Our DFT code, r²SCAN single point with density of states (9 atoms, 7×7×7 k-mesh, 15×15×15 k-mesh for the density of states): 25 s on 16 vCPUs (Intel Xeon)."]}}